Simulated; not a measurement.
{"series": "Reduction of Ni(III) with n × fluoride, at a net charge of +3 − n, to Ni(II), with no proton", "what_changes": "the number of ligands, n", "about": "These values are gathered from the members' own records, and the series may have further members that aren't given here. A pair of members is compared in the methods that have both. The methods disagree on it if two put it in opposite orders, each by more than any stated margin, and it's otherwise too close to tell if one is within that margin. Signs are counted likewise. A percentage is null where the mean size is within the margin. Agreement between methods doesn't show that they're right.", "quantities": [{"quantity": "standard potential against the hydrogen electrode, in V, with 12 outer waters", "methods_and_checks": ["Single points in def2-TZVPD and SMD water, with any CCSD(T) in a local approximation (DLPNO) and near its basis limit, on B3LYP-D4's structures and vibrations of the lowest forms that a learned potential proposed, at 25 °C. Any CCSD(T) has ωB97M-V's outer waters. All methods share their arrangements, which scatter by about 6 kJ/mol a solute, so small differences between members may be chance. Against 76 potentials that were measured, or follow from measured constants, ωB97M-V's values with 12 outer waters were 0.20 V off on average (34% of their mean size), with a mean error of +0.12. The other methods' average misses were: PBE0-D3(BJ) 0.19, r²SCAN-D4 0.31, CCSD(T) 0.08 (on 12). Between like-charged cases that differ only in the ion or the ligand, the 104 changes were off by 35% of their measured mean size, and 96% of the 83 of 0.2 V or more had the right sign. Within one oxidation state, the 46 changes were off by 14% of their measured mean size, and 100% of the 35 of 0.2 V or more had the right sign. The check of ωB97M-V, whose marks were 0.3 V, 50% and 85%, was passed."], "members": [{"member": "n = 1", "note": "[NiF(H₂O)₅]²⁺ + e⁻ ⇌ [NiF(H₂O)₅]⁺. Its record lists a doubt.", "ωB97M-V": 2.8, "PBE0-D3(BJ)": 2.73, "r²SCAN-D4": 1.95}, {"member": "n = 2", "note": "[NiF₂(H₂O)₄]⁺ + e⁻ ⇌ [NiF₂(H₂O)₄].", "ωB97M-V": 2.64, "PBE0-D3(BJ)": 2.6, "r²SCAN-D4": 1.88}, {"member": "n = 3", "note": "[NiF₃(H₂O)₃] + e⁻ ⇌ [NiF₃(H₂O)₃]⁻.", "ωB97M-V": 2.67, "PBE0-D3(BJ)": 2.62, "r²SCAN-D4": 1.97}, {"member": "n = 4", "note": "[NiF₄(H₂O)₂]⁻ + e⁻ ⇌ [NiF₄(H₂O)₂]²⁻. Its record lists a doubt.", "ωB97M-V": 2.33, "PBE0-D3(BJ)": 2.34, "r²SCAN-D4": 1.65}], "agreement": {"margin": 0.05, "all methods": {"on_each_member's_sign": {"agree": 4, "disagree": 0}, "on_each_pair's_order": {"agree": 4, "disagree": 0, "too_close_to_tell": 2}}, "PBE0-D3(BJ) against ωB97M-V": {"on_each_member's_sign": {"agree": 4, "disagree": 0}, "on_each_pair's_order": {"agree": 5, "disagree": 0, "too_close_to_tell": 1}, "mean_difference": -0.0375, "mean_absolute_difference_as_percent_of_the_mean_size": 1.6, "mean_absolute_difference_in_changes_between_members_as_percent_of_their_mean_size": 17.4}, "r²SCAN-D4 against ωB97M-V": {"on_each_member's_sign": {"agree": 4, "disagree": 0}, "on_each_pair's_order": {"agree": 4, "disagree": 0, "too_close_to_tell": 2}, "mean_difference": -0.748, "mean_absolute_difference_as_percent_of_the_mean_size": 28.6, "mean_absolute_difference_in_changes_between_members_as_percent_of_their_mean_size": 39.6}}}, {"quantity": "standard potential against the hydrogen electrode, in V, with no outer waters", "methods_and_checks": ["Single points in def2-TZVPD and SMD water, with any CCSD(T) in a local approximation (DLPNO) and near its basis limit, on B3LYP-D4's structures and vibrations of the lowest forms that a learned potential proposed, at 25 °C. Each species' form was chosen by ωB97M-V, allowing for outer waters, and so needn't be its lowest without them, or in another method. Against 76 potentials that were measured, or follow from measured constants, ωB97M-V's values with no outer waters were 0.47 V off on average (83% of their mean size), with a mean error of +0.43. The other methods' average misses were: PBE0-D3(BJ) 0.36, r²SCAN-D4 0.27, LC-ωPBE-D3(BJ) 0.44, CCSD(T) 0.29 (on 12). Between like-charged cases that differ only in the ion or the ligand, the 104 changes were off by 29% of their measured mean size, and 99% of the 83 of 0.2 V or more had the right sign. Within one oxidation state, the 46 changes were off by 18% of their measured mean size, and 100% of the 35 of 0.2 V or more had the right sign. The check of ωB97M-V, whose marks were 0.3 V, 50% and 85%, was missed."], "members": [{"member": "n = 1", "note": "[NiF(H₂O)₅]²⁺ + e⁻ ⇌ [NiF(H₂O)₅]⁺. Its record lists a doubt.", "ωB97M-V": 3.2, "PBE0-D3(BJ)": 2.94, "r²SCAN-D4": 2.27, "LC-ωPBE-D3(BJ)": 2.96}, {"member": "n = 2", "note": "[NiF₂(H₂O)₄]⁺ + e⁻ ⇌ [NiF₂(H₂O)₄].", "ωB97M-V": 2.55, "PBE0-D3(BJ)": 2.28, "r²SCAN-D4": 1.61, "LC-ωPBE-D3(BJ)": 2.32}, {"member": "n = 3", "note": "[NiF₃(H₂O)₃] + e⁻ ⇌ [NiF₃(H₂O)₃]⁻.", "ωB97M-V": 2.03, "PBE0-D3(BJ)": 1.77, "r²SCAN-D4": 1.13, "LC-ωPBE-D3(BJ)": 1.8}, {"member": "n = 4", "note": "[NiF₄(H₂O)₂]⁻ + e⁻ ⇌ [NiF₄(H₂O)₂]²⁻. Its record lists a doubt.", "ωB97M-V": 1.59, "PBE0-D3(BJ)": 1.35, "r²SCAN-D4": 0.7, "LC-ωPBE-D3(BJ)": 1.37}], "agreement": {"margin": 0.05, "all methods": {"on_each_member's_sign": {"agree": 4, "disagree": 0}, "on_each_pair's_order": {"agree": 6, "disagree": 0}}, "PBE0-D3(BJ) against ωB97M-V": {"on_each_member's_sign": {"agree": 4, "disagree": 0}, "on_each_pair's_order": {"agree": 6, "disagree": 0}, "mean_difference": -0.258, "mean_absolute_difference_as_percent_of_the_mean_size": 11.0, "mean_absolute_difference_in_changes_between_members_as_percent_of_their_mean_size": 1.7}, "r²SCAN-D4 against ωB97M-V": {"on_each_member's_sign": {"agree": 4, "disagree": 0}, "on_each_pair's_order": {"agree": 6, "disagree": 0}, "mean_difference": -0.915, "mean_absolute_difference_as_percent_of_the_mean_size": 39.1, "mean_absolute_difference_in_changes_between_members_as_percent_of_their_mean_size": 3.4}, "LC-ωPBE-D3(BJ) against ωB97M-V": {"on_each_member's_sign": {"agree": 4, "disagree": 0}, "on_each_pair's_order": {"agree": 6, "disagree": 0}, "mean_difference": -0.23, "mean_absolute_difference_as_percent_of_the_mean_size": 9.8, "mean_absolute_difference_in_changes_between_members_as_percent_of_their_mean_size": 1.1}}}]}